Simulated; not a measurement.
{"material": "amorphous SiO₂/largely crystalline HfO₂ with an oxide layer of 75% Th and 25% Mg", "family": "dipole layers between amorphous silica and largely crystalline hafnia", "design": {"dopant": "Th", "codopant": "Mg", "share": 25}, "added_cations_1e14_per_cm2": {"Mg": 1.81, "Th": 5.44}, "method": "Learned potentials made this structure. NEP89 quenched the two films, and PET-MAD relaxed them, and then, with every mass set to 25 u, melted the middle of the stack at 5000 K, held it at 3200 K for 4.5 ps, cooled it to 1400 K in 9 ps and then to 100 K, and relaxed it. r²SCAN at 500 eV (PAW, Γ point, dipole correction) then relaxed it for up to 12 steps, towards 0.12 eV/Å. Atoms tagged 0 stayed where the potentials put them, and those tagged 2 moved as one body. The undoped stacks' and crystalline oxides' values were calculated beforehand in the DFT code, with the same PAW files. A threshold shift is the vacuum step of a blank, which is the same stack with a layer of HfO₂, less this stack's.", "check_against_measurements": "This method missed its check: for six elements, differences between mean shifts were 0.32 V off, where 0.25 was allowed and predicting no change gives 0.44. That supports a large change's direction, and not its size. The other quantities are unchecked. No measured shift was compared for Th.", "limits": "There is no silicon channel, gate metal or fixed charge, and the layer was put at the interface by hand. The potentials have no explicit long-range electrostatics. PET-MAD's energies favour large dipoles more than r²SCAN's do, so it probably exaggerates differences between layers. The slab's free faces can set its gap. The melt's height is fixed by an assumed volume for each oxide, which the added thickness mostly repeats.", "note": "This is one small glass. Its step scatters from glass to glass by 0.6 to 1.2 V, depending on the layer, so only the mean of many is a prediction. A state's shares are as the DFT code divides it among the atoms, and another division would give other shares.", "zero_of_the_shifts": "The blank only adds HfO₂ to HfO₂, which should shift nothing, yet its vacuum step lies 0.26 ± 0.05 V from that of the stack with no layer, for an unknown cause. So the zero of these shifts is unsure by about that much, and those from the blank were mostly more negative than the measured ones.", "threshold_shift_of_all_cells_V": {"mean": -0.426, "standard_error": 0.066, "cells": 126, "mean_from_the_stack_with_no_layer": -0.151}, "r2SCAN": {"vacuum_step_hafnia_less_silica_eV": -0.822, "slab_gap_eV": 4.214, "highest_filled_state_shares": {"O": 0.94, "Si": 0.0, "Hf": 0.04, "Th": 0.01, "Mg": 0.0}, "lowest_empty_state_shares": {"O": 0.48, "Si": 0.01, "Hf": 0.41, "Th": 0.09, "Mg": 0.0}, "threshold_shift_V": -0.955, "largest_force_left_eV_per_angstrom": 0.087, "dopants": {"Mg": {"effective_coordination_number": 4.82, "oxygen_bond_angstrom": 2.007, "share_of_its_oxygens_on_Si": 0.2, "share_of_its_oxygens_on_Hf": 0.8}, "Th": {"effective_coordination_number": 5.18, "oxygen_bond_angstrom": 2.311, "share_of_its_oxygens_on_Si": 0.59, "share_of_its_oxygens_on_Hf": 0.56}}, "Si_O_Si_bridges": 36, "oxygens_on_one_Si": 24, "O_O_bonds": 0}, "structure_from_the_learned_potentials": {"cell_angstrom": [10.5, 10.5, 30.0], "elements": "O O Si O Si Si Si O O O O Si O O O O O O O Si O Si O Si O Si Si O O Si O Si O O O O O Si O O Si O Si Si O O Si O O O O Si Si O O O Si O Si O O O O O O O O Si O Si Si O O O O O Hf O O Hf Hf Hf O O Hf O O O O O Hf O O Hf Hf Hf Hf O O O O O Hf O Hf O O O Hf O O O O O O O Hf Hf Hf Hf Hf O Hf Hf O O O O O O Hf O O Hf O O O Hf O O Hf O O O Th O Mg O O O O Th Th O O Th Th O O O Mg O O O O Th", "tags": "1010111001001001011010101001001001000011101110100000010011100111011000101121211111112112222112121211112112212112222211111121211111112111122111111111111111111111111111", "positions_angstrom": [[3.551, 1.329, 10.201], [4.858, 1.587, 7.834], [4.948, 6.829, 9.713], [4.294, 5.002, 6.912], [9.874, 1.23, 11.186], [3.34, 0.667, 15.563], [5.91, 3.809, 16.098], [9.667, 4.363, 6.317], [8.791, 8.791, 8.46], [9.285, 0.247, 10.016], [9.619, 6.216, 7.98], [8.195, 3.984, 6.938], [4.135, 5.87, 10.724], [8.882, 0.385, 5.366], [7.023, 5.058, 6.581], [9.882, 2.709, 10.525], [2.601, 3.229, 6.101], [3.031, 8.108, 16.276], [7.1, 9.684, 12.157], [2.325, 1.642, 6.202], [5.537, 1.462, 12.617], [7.65, 1.052, 6.211], [6.49, 1.21, 18.4], [9.894, 7.629, 8.717], [5.231, 4.257, 14.676], [5.708, 5.776, 7.169], [1.197, 8.036, 6.441], [3.582, 3.726, 12.431], [0.794, 8.129, 8.038], [0.125, 5.529, 6.886], [5.612, 7.763, 13.127], [8.999, 10.402, 8.466], [2.305, 1.253, 7.805], [8.735, 1.234, 12.419], [0.942, 1.291, 5.459], [7.701, 0.554, 7.763], [5.988, 5.991, 8.757], [3.509, 1.893, 8.712], [5.73, 8.023, 10.489], [3.958, 0.478, 17.02], [4.267, 5.201, 12.199], [0.524, 9.231, 5.588], [6.535, 8.211, 11.877], [4.014, 6.859, 16.662], [4.005, 10.152, 14.464], [8.339, 3.732, 8.534], [9.93, 5.417, 14.123], [3.242, 3.494, 8.721], [4.696, 9.592, 7.278], [5.389, 7.23, 6.508], [7.774, 2.646, 6.159], [4.857, 0.524, 6.576], [4.173, 8.086, 7.185], [7.334, 3.22, 10.957], [3.883, 7.493, 8.679], [3.593, 0.827, 5.593], [8.608, 3.67, 10.124], [1.728, 0.515, 15.57], [9.183, 6.496, 11.426], [1.544, 5.079, 7.546], [6.196, 0.616, 5.678], [3.4, 6.109, 13.292], [5.885, 5.168, 12.536], [10.06, 7.478, 10.377], [0.556, 6.672, 5.82], [7.788, 7.157, 11.824], [9.073, 5.134, 10.646], [10.387, 0.167, 5.946], [2.803, 8.039, 6.325], [2.924, 4.26, 7.316], [8.231, 10.309, 13.18], [10.269, 0.291, 7.556], [1.454, 6.489, 17.896], [8.347, 1.038, 21.806], [5.986, 4.576, 22.811], [0.633, 3.456, 17.15], [1.712, 6.322, 23.788], [2.945, 8.142, 20.031], [1.526, 1.206, 19.421], [1.199, 3.018, 20.172], [1.793, 6.361, 19.868], [5.324, 2.692, 19.159], [5.603, 4.683, 19.401], [8.415, 8.19, 21.82], [9.397, 1.074, 23.565], [6.46, 9.738, 16.678], [0.242, 4.916, 19.689], [5.985, 1.076, 22.818], [8.183, 2.824, 23.912], [3.041, 8.074, 23.749], [6.874, 6.328, 22.192], [7.321, 7.999, 18.24], [0.534, 4.257, 13.919], [1.712, 9.82, 23.791], [3.951, 8.068, 21.922], [6.875, 2.825, 22.193], [1.303, 9.589, 19.998], [8.181, 6.318, 23.908], [4.913, 6.372, 21.375], [8.455, 4.944, 18.182], [4.998, 7.147, 15.372], [7.596, 6.445, 20.25], [9.398, 4.574, 23.553], [10.066, 9.483, 16.035], [6.494, 6.202, 14.378], [3.037, 1.072, 23.739], [10.46, 2.816, 22.849], [2.467, 6.331, 21.922], [6.875, 9.826, 22.196], [8.363, 4.496, 21.857], [9.802, 10.033, 19.733], [8.18, 9.82, 23.918], [10.459, 6.322, 22.852], [10.459, 9.82, 22.861], [5.984, 8.076, 22.819], [0.672, 4.569, 24.625], [3.976, 4.651, 21.875], [4.011, 1.033, 21.869], [3.648, 8.21, 14.09], [8.219, 8.733, 16.442], [10.318, 5.232, 17.545], [1.427, 9.423, 18.014], [9.397, 8.074, 23.561], [8.305, 1.049, 19.582], [3.039, 4.576, 23.737], [0.322, 7.756, 20.271], [4.822, 7.113, 18.027], [2.405, 9.946, 21.839], [8.796, 0.819, 17.569], [2.336, 2.651, 21.855], [6.638, 5.999, 18.432], [4.924, 9.755, 21.351], [0.671, 1.074, 24.634], [8.786, 8.176, 19.738], [4.191, 1.1, 19.77], [10.385, 6.095, 15.571], [9.488, 9.31, 13.053], [1.711, 2.821, 23.786], [0.67, 8.068, 24.633], [7.243, 9.767, 20.121], [0.914, 8.099, 16.52], [7.19, 2.746, 20.186], [3.304, 5.448, 16.362], [4.874, 2.876, 21.381], [6.911, 2.996, 13.108], [3.45, 2.091, 14.713], [8.758, 4.236, 19.989], [4.97, 3.194, 17.227], [10.136, 6.461, 12.765], [6.523, 5.303, 16.446], [3.032, 9.196, 12.294], [3.473, 1.149, 12.357], [0.874, 8.781, 12.3], [7.023, 2.756, 15.57], [7.826, 7.477, 15.041], [2.652, 4.207, 14.689], [5.2, 9.739, 18.452], [9.653, 7.59, 17.704], [7.828, 0.176, 14.663], [1.571, 8.144, 14.289], [7.193, 1.033, 16.384], [0.782, 0.634, 11.742], [8.345, 4.971, 13.986], [2.771, 4.482, 20.085], [9.781, 2.494, 19.779], [0.453, 1.032, 17.266]]}, "structure_after_r2SCAN": {"cell_angstrom": [10.5, 10.5, 30.0], "elements": "O O Si O Si Si Si O O O O Si O O O O O O O Si O Si O Si O Si Si O O Si O Si O O O O O Si O O Si O Si Si O O Si O O O O Si Si O O O Si O Si O O O O O O O O Si O Si Si O O O O O Hf O O Hf Hf Hf O O Hf O O O O O Hf O O Hf Hf Hf Hf O O O O O Hf O Hf O O O Hf O O O O O O O Hf Hf Hf Hf Hf O Hf Hf O O O O O O Hf O O Hf O O O Hf O O Hf O O O Th O Mg O O O O Th Th O O Th Th O O O Mg O O O O Th", "tags": "1010111001001001011010101001001001000011101110100000010011100111011000101121211111112112222112121211112112212112222211111121211111112111122111111111111111111111111111", "positions_angstrom": [[3.552, 1.287, 10.172], [4.858, 1.587, 7.834], [4.949, 6.834, 9.697], [4.294, 5.002, 6.912], [9.859, 1.257, 11.182], [3.143, 0.717, 15.488], [5.777, 3.844, 15.996], [9.667, 4.363, 6.317], [8.791, 8.791, 8.46], [9.296, 0.257, 10.011], [9.619, 6.216, 7.98], [8.195, 3.984, 6.938], [4.076, 5.884, 10.656], [8.882, 0.385, 5.366], [7.023, 5.058, 6.581], [9.862, 2.739, 10.534], [2.601, 3.229, 6.101], [2.891, 8.153, 16.211], [7.061, 9.732, 12.078], [2.325, 1.642, 6.202], [5.463, 1.507, 12.655], [7.65, 1.052, 6.211], [6.26, 1.267, 18.247], [9.894, 7.629, 8.717], [5.119, 4.27, 14.565], [5.708, 5.776, 7.169], [1.197, 8.036, 6.441], [3.504, 3.759, 12.335], [0.794, 8.129, 8.038], [0.125, 5.529, 6.886], [5.541, 7.831, 13.08], [8.999, 10.402, 8.466], [2.305, 1.253, 7.805], [8.724, 1.25, 12.409], [0.942, 1.291, 5.459], [7.701, 0.554, 7.763], [5.988, 5.991, 8.757], [3.509, 1.893, 8.712], [5.721, 8.041, 10.449], [3.705, 0.563, 16.961], [4.223, 5.217, 12.124], [0.524, 9.231, 5.588], [6.494, 8.251, 11.848], [3.854, 6.887, 16.584], [3.863, 10.2, 14.426], [8.339, 3.732, 8.534], [9.834, 5.379, 14.07], [3.242, 3.494, 8.721], [4.696, 9.592, 7.278], [5.389, 7.23, 6.508], [7.774, 2.646, 6.159], [4.857, 0.524, 6.576], [4.173, 8.086, 7.185], [7.278, 3.15, 10.896], [3.883, 7.493, 8.679], [3.593, 0.827, 5.593], [8.558, 3.659, 10.122], [1.536, 0.547, 15.416], [9.117, 6.496, 11.421], [1.544, 5.079, 7.546], [6.196, 0.616, 5.678], [3.358, 6.14, 13.202], [5.834, 5.203, 12.451], [10.019, 7.454, 10.366], [0.556, 6.672, 5.82], [7.746, 7.195, 11.829], [8.954, 5.138, 10.652], [10.387, 0.167, 5.946], [2.803, 8.039, 6.325], [2.924, 4.26, 7.316], [8.184, 10.32, 13.129], [10.269, 0.291, 7.556], [1.238, 6.51, 17.8], [8.06, 1.07, 21.659], [5.69, 4.63, 22.669], [0.588, 3.42, 17.537], [1.415, 6.377, 23.645], [2.695, 8.198, 19.897], [1.258, 1.152, 19.27], [0.981, 3.082, 19.775], [1.56, 6.422, 19.774], [5.085, 2.743, 19.017], [5.427, 4.719, 19.247], [8.122, 8.255, 21.684], [9.1, 1.128, 23.423], [6.185, 9.737, 16.536], [-0.026, 5.012, 19.636], [5.688, 1.13, 22.676], [7.886, 2.878, 23.77], [2.744, 8.128, 23.607], [6.578, 6.383, 22.05], [7.117, 8.064, 18.123], [0.392, 4.175, 13.888], [1.415, 9.874, 23.649], [3.681, 8.12, 21.804], [6.578, 2.879, 22.051], [1.063, 9.625, 19.894], [7.884, 6.372, 23.766], [4.629, 6.422, 21.225], [8.267, 4.944, 18.064], [4.859, 7.152, 15.302], [7.374, 6.49, 20.129], [9.102, 4.628, 23.41], [9.948, 9.457, 15.873], [6.406, 6.258, 14.326], [2.74, 1.126, 23.596], [10.163, 2.87, 22.707], [2.194, 6.385, 21.795], [6.578, 9.88, 22.054], [8.054, 4.545, 21.726], [9.553, 10.071, 19.611], [7.884, 9.874, 23.776], [10.162, 6.376, 22.71], [10.162, 9.874, 22.718], [5.688, 8.13, 22.677], [0.375, 4.623, 24.483], [3.675, 4.687, 21.739], [3.708, 1.11, 21.722], [3.558, 8.245, 14.043], [8.045, 8.845, 16.372], [10.141, 5.229, 17.521], [1.186, 9.414, 17.883], [9.1, 8.128, 23.419], [8.052, 1.074, 19.46], [2.742, 4.63, 23.595], [0.069, 7.804, 20.168], [4.647, 7.14, 17.95], [2.12, 9.989, 21.709], [8.532, 0.607, 17.418], [2.044, 2.738, 21.661], [6.461, 6.047, 18.318], [4.629, 9.814, 21.221], [0.375, 1.128, 24.492], [8.563, 8.22, 19.629], [3.94, 1.163, 19.627], [10.282, 6.047, 15.514], [9.43, 9.315, 12.994], [1.414, 2.875, 23.643], [0.374, 8.123, 24.49], [6.953, 9.823, 19.986], [0.746, 8.057, 16.39], [6.932, 2.773, 20.059], [3.128, 5.491, 16.275], [4.601, 2.935, 21.233], [6.854, 3.037, 13.062], [3.293, 2.132, 14.636], [8.52, 4.245, 19.891], [4.778, 3.241, 17.071], [10.082, 6.424, 12.739], [6.389, 5.335, 16.337], [2.973, 9.215, 12.238], [3.417, 1.145, 12.329], [0.819, 8.788, 12.22], [6.911, 2.792, 15.509], [7.703, 7.54, 14.976], [2.596, 4.274, 14.544], [4.986, 9.771, 18.343], [9.444, 7.615, 17.581], [7.725, 0.164, 14.602], [1.486, 8.088, 14.187], [6.926, 1.031, 16.268], [0.77, 0.667, 11.728], [8.242, 4.989, 13.93], [2.558, 4.57, 19.899], [9.525, 2.508, 19.636], [0.219, 0.898, 17.149]]}, "run_times": ["melt and quench of 2 cells with the learned potential PET-MAD, 64 runs (166 atoms): 3,061 to 6,061 s each on 4 vCPUs (AMD EPYC, Intel Xeon).", "r²SCAN relaxation, 127 runs (166 atoms): 162 to 914 s each on 16 vCPUs (AMD EPYC, Intel Xeon).", "HSE06 single point, 4 runs (166 atoms): 492 to 948 s each on 16 vCPUs (AMD EPYC, Intel Xeon)."]}